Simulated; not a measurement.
{"formula": "Nd5Mg41", "space_group": "I4/m", "property": "Bader charges", "method": {"name": "r²SCAN, with Bader's analysis of the density", "program": "our DFT code", "known_error": "In our tests on ten compounds of lanthanides with 4f in the core, our DFT code's charge on the lanthanide was 0.03 to 0.08 e higher than VASP's, and no other element's differed by more."}, "notes": ["Sites are numbered by element in the order of the structure's list, and are given only where an element's atoms differ by 0.05 e or more.", "A Bader charge is not an oxidation state: in a salt it's usually smaller, and in an alloy it also counts how the atoms share the space.", "Our own script averages the atoms' charges, and gives any maximum of the density on a bond between two like atoms of a non-metal or metalloid to those atoms.", "Electrons between the atoms, as in an electride, count as an atom's unless the density has a maximum there.", "The remaining notes are on the crystal's structure and ground state.", "Nd is calculated as trivalent, with its 4f electrons held in the core, so their moment and levels are left out. Its PAW file is pslibrary's, regenerated with an added f projector that was set by agreement with VASP."], "structure": {"cell": {"a": 14.676, "c": 10.352}, "sites": [["Nd", "2a", 0, 0, 0], ["Nd", "8h", 0.236, 0.4289, 0], ["Mg", "2b", 0, 0, 0.5], ["Mg", "8f", 0.25, 0.25, 0.25], ["Mg", "8h", 0.0107, 0.5969, 0], ["Mg", "8h", 0.1218, 0.2209, 0], ["Mg", "8h", 0.2162, 0.6599, 0], ["Mg", "16i", 0.0612, 0.7727, 0.1468], ["Mg", "16i", 0.0764, 0.136, 0.3095], ["Mg", "16i", 0.0764, 0.3671, 0.2577]], "relaxed_in": "r²SCAN", "starting_structure": "a calculated one from the Materials Project"}, "values": {"mean_charges_e": {"Nd": 1.0, "Mg": -0.05}, "charges_of_unlike_sites_e": {"Nd1": 1.17, "Nd2": 0.96, "Mg1": -0.34, "Mg2": -1.24, "Mg3": -0.04, "Mg4": 0.67, "Mg5": -0.48, "Mg6": -0.21, "Mg7": 0.61, "Mg8": -0.07}, "mean_basin_volumes_Å3": {"Nd": 28.6, "Mg": 23.0}, "electrons_outside_the_atoms_per_formula_unit": 2.91}, "ground_state": {"method": "r²SCAN", "program": "our DFT code", "energy_above_hull_meV_per_atom": 0, "magnetic_order_without_4f_moments": "none"}, "notes_on_the_results": {"notes": ["The density has maxima away from the nuclei, whose 2.91 electrons per formula unit belong to no atom.", "The basins leave out 3% of the cell, where the density is under 0.001 electrons per bohr³ or belongs to no atom."]}, "run_times": {"this_property": ["Our DFT code, r²SCAN single point with Bader charges (46 atoms, 96 k-points): 65 s on 16 vCPUs (AMD EPYC)."]}}